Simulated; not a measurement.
{"formula": "V1.5Nb0.5B3", "space_group": "Cmcm", "property": "random alloy", "of": {"alloy": "(V1-xNbx)2B3", "x": 0.25}, "method": {"name": "r²SCAN on a special quasirandom cell of 50 atoms, at 0 K and without the entropy of mixing", "program": "The DFT code, and icet 4.0 for the arrangement", "known_error": "We have no test on such alloys, and in our tests on eight alloys of two metals, the mixing energy missed the measured or fitted one by 17 meV per atom on average, and by 48 in Cu–Au."}, "notes": ["Neither end member was found to have moments, and the cell was calculated without spin.", "The distances are means over each shared site's 7 or 12 nearest atoms.", "Nb is spread evenly over 2 kinds of site, though real atoms may prefer one.", "The formation energy is relative to bcc V, bcc Nb and α-rhombohedral B."], "values": {"mixing_energy_meV_per_atom": 34.8, "interaction_parameter_eV_per_shared_site": 0.465, "formation_energy_eV_per_atom": -0.806, "density_g_per_cm3": 5.9, "volume_Å3_per_atom": 8.74, "volume_above_vegards_law_percent": 0.9, "mean_nearest_neighbour_distances_Å": {"V–B": 2.31, "Nb–B": 2.36}}, "structure": {"cell": {"a": 3.113, "b": 18.647, "c": 3.012}, "sites": [[{"V": 0.75, "Nb": 0.25}, "4c", 0, 0.0704, 0.25], [{"V": 0.75, "Nb": 0.25}, "4c", 0, 0.7956, 0.25], ["B", "4c", 0, 0.3824, 0.25], ["B", "4c", 0, 0.4764, 0.25], ["B", "4c", 0, 0.6686, 0.25]], "relaxed_in": "r²SCAN", "starting_structure": "one between the relaxed V2B3 and Nb2B3, both begun in the structure of V2B3, which is a measured one from the Crystallography Open Database"}, "ground_state": {"method": "r²SCAN", "program": "dft", "energy_above_hull_meV_per_atom": 38}, "notes_on_the_results": {"notes": ["Among measured and predicted phases the hull is of V3B4 (P-4m2), Nb5B12 (R-3m) and Nb2B3 (Cmcm), and lies 3 meV per atom below the end members in this structure, from which the mixing energy is taken.", "The mixing energy takes the end members on the cell's own k-points, and would be 34.8 meV per atom with them on their usual meshes. In our tests on small cells of metals, the k-points left errors of up to 4 meV per atom in the mixing energy.", "The structure is the supercell's average, in V2B3's symmetry, and the atoms lie up to 0.08 Å from its sites. A learned potential took the relaxation's first steps, and DFT finished it."]}, "run_times": {"this_property": ["r²SCAN single point, 9 runs (10 atoms): from 10 s (384 k-points, light settings) to 22 s (384 k-points, spin-polarised, light settings) on 4 vCPUs (AMD EPYC), summing to 2.2 min.", "r²SCAN single point, 4 runs (20 atoms, spin-polarised, light settings): from 9 s (196 k-points) to 15 s (240 k-points) on 16 vCPUs (AMD EPYC), summing to 45 s.", "r²SCAN relaxation (10 atoms, 528 k-points, 5 steps): 6 s on 16 vCPUs (AMD EPYC).", "r²SCAN single point with band energies (10 atoms, 640 k-points, bands at 434 k-points): 7 s on 16 vCPUs (AMD EPYC).", "The learned potential PET-MAD, first guess at the structure, which DFT may not use (10 atoms): 9 s on 4 vCPUs (Intel Xeon).", "r²SCAN single point, 6 runs (10 atoms): from 8 s (96 k-points, spin-polarised) to 48 s (1,200 k-points) on 4 vCPUs (Intel Xeon), summing to 1.9 min.", "r²SCAN single point, 2 runs: 22 s (10 atoms, 1,200 k-points) and 3.4 min (50 atoms, 240 k-points) on 16 vCPUs (Intel Xeon).", "r²SCAN relaxation, 2 runs: 8 s (10 atoms, 384 k-points, 6 steps) and 2.8 min (50 atoms, 112 k-points, 4 steps) on 16 vCPUs (Intel Xeon).", "r²SCAN single point with band energies (10 atoms, 440 k-points, bands at 387 k-points): 11 s on 16 vCPUs (Intel Xeon).", "The learned potential PET-MAD, relaxations of the shaken end members, with the choice of their supercell (50 atoms): 31 s on 4 vCPUs (AMD EPYC).", "icet and the learned potential PET-MAD, search for a special quasirandom structure, and its relaxation to start DFT from (50 atoms): 37 s on 4 vCPUs (AMD EPYC).", "Together these used 2.5 vCPU-hours.", "Its runs, timed or not, include those on its pure end members."]}}